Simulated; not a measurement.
{"formula": "Mg5MnO6", "space_group": "C2/m", "property": "refractive index and optical absorption", "method": {"name": "r²SCAN+U by independent particles, moved to HSE06's gap, without excitons, local fields, phonons or spin–orbit coupling", "program": "dft", "known_error": "We have no test on magnets, and in our tests on 54 other crystals with direct gaps over 1.2 eV, it missed the refractive index measured below the gap by 3% on average."}, "notes": ["In a magnet one shift for all transitions is crude, and those within an ion's own shell, which colour many such crystals, are missing.", "The onsets share the error of HSE06's gap. We have no test on such salts of divalent manganese, and in our tests on ten ionic halides without moments, to which it gave 4 to 6 eV, HSE06 was 1.1 to 2.6 eV narrower than the measured band gap.", "The remaining notes are on the crystal's structure and ground state.", "In our tests on oxides of divalent Mn or Ni, the gap in r²SCAN with a U was mostly too narrow, by up to 1.8 eV.", "r²SCAN+U can choose the wrong magnetic order, or give one to a crystal that really has none."], "structure": {"cell": {"a": 5.209, "b": 9.019, "c": 5.207, "beta": 109.53}, "sites": [["Mg", "2a", 0, 0, 0], ["Mg", "4g", 0, 0.3334, 0], ["Mg", "4h", 0, 0.167, 0.5], ["Mn", "2d", 0, 0.5, 0.5], ["O", "4i", 0.2433, 0, 0.7576], ["O", "8j", 0.244, 0.1712, 0.2464]], "relaxed_in": "r²SCAN+U (U = 1.7 eV on Mn)", "starting_structure": "a calculated one from the Alexandria database"}, "values": {"refractive_index_at_long_wavelengths": 1.76, "electronic_permittivity": 3.08, "refractive_index_at_589_nm": 1.78, "birefringence_at_long_wavelengths": 0.001, "birefringence_at_589_nm": 0.001, "abbe_number": 54, "onset_of_direct_absorption_at_1_per_μm_eV": 5.37, "onset_above_band_gap_eV": 1.12, "onset_of_direct_absorption_at_10_per_μm_eV": 6.46, "direct_absorption_at_589_nm_per_μm": 0, "efficiency_of_an_ideal_solar_cell_0.5_μm_thick_by_direct_absorption_percent": 0.0}, "ground_state": {"method": "r²SCAN+U", "program": "dft", "energy_above_hull_meV_per_atom": 16, "magnetic_order": "antiferromagnetic"}, "notes_on_the_results": {"notes": ["Every transition is moved up by 0.82 eV, which makes the least direct gap 4.26 eV, as in HSE06. That is also its band gap.", "The transition across r²SCAN+U's least direct gap is forbidden or nearly so: its Kane energy 2|p|²/m is under 0.01 eV. The first transition at that point whose mean Kane energy is 1 eV or more lies 1.85 eV higher.", "Direct absorption that is under 1 per μm, but can still matter in a thick piece, begins at the least direct gap of 4.26 eV.", "Some polarisation reaches 1 per μm at 5.36 eV, and at 5.46 eV all of them do, a spread of 0.10 eV. The first polarisation lies nearly perpendicular to the ab plane and the last at 4° from a, 89° apart.", "Up to 11 eV, the mean ε₂, smoothed, has a peak of 2.9 at 8.4 eV."]}, "run_times": {"this_property": ["HSE06 single point with band energies (24 atoms, 24 k-points, bands at 4 k-points, spin-polarised): 45 s on 16 vCPUs (AMD EPYC).", "r²SCAN+U single point with independent-particle optics, 2 runs (24 atoms, 144 k-points, spin-polarised): 33 s (1 k-point for the optics, 44 empty bands) and 15 min (68 empty bands) on 16 vCPUs (AMD EPYC).", "Together these used 4.5 vCPU-hours."]}}